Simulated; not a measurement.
{"step": "Ta((CH3)3CN)(N(CH3)2)2(NH)* → Ta((CH3)3CN)(N(CH3)2)(NH)* + N(CH3)2*", "face": "ε-TaN(10-11)", "about": "Part of a network of reactions for the thermal atomic layer deposition of TaN on itself. The slab was cut from the crystal at rev-vdW-DF2's lattice (a = 5.210, c = 2.913 Å), and is 9.2 Å thick, with its lowest 58% of atoms held and N outermost. In rev-vdW-DF2 it had the lowest surface energy of 12 endings with the film's own formula, of 4 low-index faces that aren't polar, each in its smallest cell. In rev-vdW-DF2's tests of this slab with Cl, CO and an adatom, a finer k-mesh than the energies' moved an energy of adsorption by up to 0.02 eV (0.7%), a wider cell (where the site was the same) by 0.006 eV (0.3%), and more held layers by 0.03 eV (1.1%), where the percentages are of those energies' mean size. Vibrations are taken on a rigid slab, so by the reduced mass the stretch of a bond to one of its N, other than H's, can be a quarter or more too low. The film is taken to be this form of the crystal, though it may grow in another, or be amorphous.", "method": "Plane-wave PAW DFT in our DFT code. rev-vdW-DF2 made the structures and vibrations, from starts that learned potentials proposed, and r²SCAN+rVV10, optB88-vdW and RPBE are single points on those structures. optB88-vdW is close kin to rev-vdW-DF2, so their agreement shows little, and RPBE has no dispersion, so it binds large fragments too weakly. A star marks what is adsorbed. Each fragment is alone in its cell on a clean face, where a film that grows is crowded and rough. Energies are electronic, with no zero-point energy unless they say so. The slab is Ta84N84, with its lowest 98 atoms held, in a cell of 1.96 nm² by 27.5 Å, with a dipole correction. Its k-mesh is 2×2 shifted for structures and 2×2 shifted for energies, which are extrapolated from a Gaussian smearing of 0.2 eV. Each energy had a search for lower electronic states. rev-vdW-DF2's also tested for a magnet, and the other methods have spin only where it found one. Wavenumbers are with the slab held still, so by the reduced mass the stretch of a bond to one of its atoms is too low, by up to about half where that atom is much the lighter. Reactants and products are each at their lowest found, and apart, from runs that aren't among those timed here. Atoms count as bonded within 1.22 times the sum of their covalent radii plus 0.1 Å, and hollows of different stacking aren't told apart.", "search": "The learned potential PET-MAD began 18 scans and 40 guesses with the bonds half made, and refined the lowest, which it also tried at 24 other places. Another learned potential climbed from 32 copies of the lowest tops. DFT tried 3 of the lowest paths, and a lower one may exist. Moves between sites and conformers are taken to be faster than the step. One calculator jumped between all these structures, which is the likely cause of any warning on its trajectory's energy.", "known_errors": ["Against 15 barriers of small molecules on Ru, Rh, Ir and NiAl, derived from measurements (three are those of functionals that match molecular beams, one of them RPBE), the mean absolute error was 0.41 eV (46% of the mean size) in rev-vdW-DF2, 0.50 (55%) in r²SCAN+rVV10, 0.35 (39%) in optB88-vdW and 0.16 (18%) in RPBE. On average rev-vdW-DF2 put the 7 from the gas 0.56 eV (77%) too low, the 5 splittings on the surface 0.29 eV (31%) too low and the 3 recombinations 0.28 eV (22%) too high. In rev-vdW-DF2, 29 differences between them of over 0.2 eV (0.87 on average) were 58% off, and 86% had the right sign. So rev-vdW-DF2 missed our pass mark (0.2 eV and 25%, with differences under 50% off and 85% right in sign). RPBE met it. Trends between faces are barely tested. No measured case had a halogen, a precursor or a large ligand, or was on Mo or a silicide.", "In all 26 whole reactions that were checked against tabulated enthalpies (of metal halides, carbonyls and RuO₄), all four methods put the way from the gaseous precursor to the film too far uphill, by a mean 1.6 to 1.9 eV a molecule (47% to 57% of the mean size). Their spread doesn't show this error, and how it's shared among the steps is unknown.", "A random 162 steps were searched again on PET-MAD alone, about three times as hard and from another seed. In rev-vdW-DF2 its top was over 0.1 eV lower (about 14% of a typical barrier) in 24, and that much higher in 11. Only 10 of the lower ones were converged saddles that lead to the products, and those were at most 0.5 eV lower.", "As a test of the program alone, VASP made r²SCAN+rVV10 single points on the same structures for 1099 steps of smaller fragments without spin. Its barriers differed from our DFT code's by a mean 0.004 eV (0.6% of their mean size), and by at most 0.03."], "outcome": "The top is a saddle that was converged on DFT's forces, with a negative curvature along its mode. DFT relaxations from its two sides gave the structures before and after it. Those could stop at 0.05 eV/Å, so either may be a shelf and no true minimum.", "top_above_the_reactants_eV": {"rev-vdW-DF2": 0.46, "r²SCAN+rVV10": 0.55, "optB88-vdW": 0.52, "RPBE": 1.05, "range": "0.59 eV, 91% of their mean size (0.09 eV without RPBE)"}, "reaction_energy_eV": {"rev-vdW-DF2": -1.3, "r²SCAN+rVV10": -1.35, "optB88-vdW": -1.32, "RPBE": -1.44, "range": "0.14 eV, 10% of their mean size (0.05 eV without RPBE)", "signs": "agree"}, "rates": {"about": "By transition-state theory, at kT/h over the highest in free energy of the top and the two sides, with no tunnelling, diffusion or count of equivalent paths. Where two fragments meet, a constant is per site, and is to be multiplied by both coverages. The adsorbate's atoms vibrate harmonically on a rigid slab, with imaginary modes and those under 50 cm⁻¹ raised to that, which understates the entropy of what is loosely bound.", "°C": [200, 300, 400], "forward": {"rev-vdW-DF2_zero_point_change_to_the_top_eV": -0.05, "rev-vdW-DF2_prefactor_over_the_top_at_300_°C_per_s": "5.7e+11", "log10_rate_constant_per_s": {"rev-vdW-DF2": [7.5, 8.2, 8.8], "r²SCAN+rVV10": [6.5, 7.4, 8.1], "optB88-vdW": [6.8, 7.7, 8.3], "RPBE": [1.1, 3.0, 4.3], "range": [6.4, 5.2, 4.5], "range_without_RPBE": [1.0, 0.8, 0.7]}}, "backward": {"rev-vdW-DF2_zero_point_change_to_the_top_eV": -0.01, "rev-vdW-DF2_prefactor_over_the_top_at_300_°C_per_s": "1.0e+11", "log10_rate_constant_per_s": {"rev-vdW-DF2": [-7.5, -4.3, -2.1], "r²SCAN+rVV10": [-9.1, -5.6, -3.2], "optB88-vdW": [-8.4, -5.1, -2.7], "RPBE": [-15.4, -10.8, -7.6], "range": [7.9, 6.5, 5.5], "range_without_RPBE": [1.6, 1.3, 1.1]}}}, "in_rev-vdW-DF2": {"apart": {"Ta((CH3)3CN)(N(CH3)2)2(NH)*": "Ta to 1 N and 2 Ta; H to 1 Ta; N to 1 Ta; N to 2 Ta", "Ta((CH3)3CN)(N(CH3)2)(NH)*": "Ta to 1 N and 4 Ta; N to 1 Ta; N to 2 Ta", "N(CH3)2*": "N to 1 Ta"}, "along_the_path": {"before": {"eV_against_the_top_on_the_structures_mesh": -0.29, "parting_Ta1–N29_Å": 2.29, "bonded": "Ta to 2 N and 4 Ta; C to 1 Ta; H to 1 Ta; N to 1 Ta (×2); N to 2 Ta"}, "top": {"eV_against_the_top_on_the_structures_mesh": 0.0, "parting_Ta1–N29_Å": 3.08, "bonded": "Ta to 2 N and 4 Ta; C to 1 Ta; H to 1 Ta; N to 1 Ta (×2); N to 2 Ta"}, "after": {"eV_against_the_top_on_the_structures_mesh": -0.54, "parting_Ta1–N29_Å": 3.9, "bonded": "Ta to 2 N and 4 Ta; C to 1 Ta; H to 1 Ta; N to 1 Ta; N to 2 Ta (×2)"}}, "at_the_top": {"bonds_to_the_slab_Å": {"Ta1–N(s)": [2.19, 2.29], "Ta1–Ta(s)": [2.86, 3.11, 3.18, 3.54], "C2–Ta(s)": [2.71], "H5–Ta(s)": [2.12], "N15–Ta(s)": [2.21], "N29–Ta(s)": [2.15], "N34–Ta(s)": [2.15, 2.21]}, "own_bonds_Å": {"C2–H5": 1.14, "C2–C6": 1.55, "C6–C7": 1.54, "C6–C11": 1.53, "Ta1–N15": 1.97, "C6–N15": 1.48, "Ta1–N20": 2.02, "C16–N20": 1.46, "N20–C21": 1.46, "C25–N29": 1.48, "N29–C30": 1.46, "Ta1–N34": 2.1}, "bader_charge_e": -0.93, "bader_charges_e": {"Ta1": 2.18, "C2": -0.13, "C6": 0.37, "C7": 0.02, "C11": 0.02, "N15": -1.27, "C16": 0.34, "N20": -1.15, "C21": 0.34, "C25": 0.3, "N29": -1.14, "C30": 0.31, "N34": -1.41}, "work_function_eV": {"clean": 4.27, "with_it": 3.55}, "d_band_centre_of_the_bonded_atoms_when_clean_eV": 0.89, "largest_move_of_a_slab_atom_Å": 0.19, "wavenumbers_cm-1": "73i 66 69 76 76 96 107 119 131 145 156 173 178 187 194 208 218 241 256 266 273 285 286 290 308 318 337 344 375 375 412 432 485 505 515 518 533 544 573 777 863 871 900 908 942 956 965 1004 1008 1032 1055 1059 1061 1080 1107 1112 1121 1147 1181 1186 1212 1228 1271 1339 1358 1369 1381 1383 1395 1397 1406 1415 1423 1426 1430 1431 1434 1440 1442 1452 1456 1457 1520 2447 2839 2868 2869 2875 2886 2905 2906 2917 2934 2935 2942 2947 2974 3004 3005 3011 3023 3026 3056 3070 3257", "structure_Å": "Ta1 0.00 0.00 1.19; C2 -1.54 4.15 1.80; H3 -1.78 4.85 2.61; H4 -2.47 3.90 1.25; H5 -0.70 4.61 1.18; C6 -0.89 2.86 2.36; C7 -1.91 2.19 3.29; H8 -2.80 1.90 2.72; H9 -1.48 1.30 3.76; H10 -2.22 2.89 4.09; C11 0.37 3.29 3.11; H12 0.88 2.43 3.55; H13 1.07 3.80 2.43; H14 0.10 3.99 3.93; N15 -0.53 1.90 1.29; C16 -0.35 -2.24 3.25; H17 0.48 -2.92 3.56; H18 -0.81 -2.67 2.35; H19 -1.10 -2.24 4.06; N20 0.15 -0.89 2.99; C21 0.77 -0.36 4.20; H22 1.25 0.61 4.00; H23 0.02 -0.22 5.00; H24 1.54 -1.05 4.59; C25 3.50 2.03 2.40; H26 3.18 3.05 2.16; H27 3.24 1.80 3.45; H28 4.61 1.98 2.32; N29 2.89 1.05 1.48; C30 3.34 -0.26 1.95; H31 3.14 -0.38 3.03; H32 4.43 -0.39 1.81; H33 2.82 -1.09 1.44; N34 -1.92 -0.66 0.65; H35 -2.10 -1.57 1.11; Ta(s) -0.92 -1.14 -1.27; Ta(s) -1.29 2.13 -0.78; Ta(s) 2.31 -1.69 -0.90; N(s) 0.17 0.68 -0.88; Ta(s) 2.06 1.70 -0.39; N(s) 0.54 -1.94 0.09; Ta(s) -1.55 5.53 -0.53; Ta(s) -3.63 -0.06 -0.50"}}, "notes": ["Whatever has over nine atoms other than H is in a wider cell than the rest. Each energy is taken against its own cell's clean slab."], "run_times": ["a search for a fragment's poses with the learned potential PET-MAD (203 atoms): 2,323 s on 16 vCPUs (AMD EPYC).", "a search for a step's saddles with the learned potential PET-MAD (203 atoms): 2,871 s on 16 vCPUs (AMD EPYC).", "rev-vdW-DF2 search for a saddle and its ends in our DFT code, with the learned potential PET-MAD choosing the steps, 2 runs (203 atoms): 4,024 to 29,689 s each on 16 vCPUs (Intel Xeon).", "rev-vdW-DF2 relaxation of a slab in our DFT code (168 atoms): 202 s on 16 vCPUs (Intel Xeon).", "a run of our DFT code that needed more memory, 2 runs (168 to 203 atoms): 312 to 618 s each on 16 vCPUs (AMD EPYC, Intel Xeon).", "rev-vdW-DF2 single point on a slab in our DFT code, with a search for lower electronic states, 2 runs (168 to 203 atoms): 692 to 890 s each on 32 vCPUs (AMD EPYC).", "r²SCAN+rVV10 single point on a slab in our DFT code, with a search for lower electronic states, 2 runs (168 to 203 atoms): 1,000 to 1,129 s each on 16 vCPUs (Intel Xeon).", "optB88-vdW single point on a slab in our DFT code, with a search for lower electronic states, 2 runs (168 to 203 atoms): 390 to 496 s each on 16 vCPUs (Intel Xeon).", "RPBE single point on a slab in our DFT code, with a search for lower electronic states, 2 runs (168 to 203 atoms): 431 to 647 s each on 16 vCPUs (Intel Xeon).", "rev-vdW-DF2 single point on a slab in our DFT code, with a search for lower electronic states (168 atoms): 192 s on 16 vCPUs (AMD EPYC).", "searches for saddles and their ends with a learned potential, and not DFT (203 atoms): 53 s on one shared H100.", "rev-vdW-DF2 force constants of an adsorbate by finite differences in our DFT code, 6 runs (203 atoms): 3,810 to 6,944 s each on 16 vCPUs (AMD EPYC, Intel Xeon)."]}